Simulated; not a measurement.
{"formula": "La5Si3", "space_group": "I4/mcm", "property": "relaxed structure and ground state", "method": {"name": "BLYP", "program": "dft", "in_general": "The crystal is relaxed with density functional theory in a plane-wave PAW code, using BLYP, a GGA functional, with spin. DFT starts from a learned potential's guess (PET-MAD or PET-OMat) where that lies near the starting structure, and from the starting structure too where the guess goes far. A few collinear magnetic orders are tried wherever a moment survives, and the relaxation keeps the starting symmetry unless such an order lowers it. All this is at 0 K, for perfectly ordered crystals, without zero-point energy, spin–orbit coupling, a Hubbard U or long-range dispersion forces."}, "values": {"volume_Å3_per_atom": 29.86, "density_g_per_cm3": 5.41, "formation_energy_eV_per_atom": -0.521, "band_gap_eV": 0.0, "magnetic_order": "none"}, "structure": {"cell": {"a": 8.151, "c": 14.381}, "sites": [["La", "4c", 0, 0, 0], ["La", "16l", 0.1769, 0.6769, 0.1457], ["Si", "4a", 0, 0, 0.25], ["Si", "8h", 0.3837, 0.8837, 0]], "relaxed_in": "BLYP", "starting_structure": "a measured one from the Crystallography Open Database", "before_relaxation": {"space_group": "I4/mcm", "cell": {"a": 7.976, "c": 14.107}, "sites": [["La", "4c", 0, 0, 0], ["La", "16l", 0.1769, 0.6769, 0.1466], ["Si", "4a", 0, 0, 0.25], ["Si", "8h", 0.3865, 0.8865, 0]]}}, "measured": ["Measured at an unlisted temperature: a = 7.976 Å and c = 14.107 Å (Gout et al., Journal of Alloys and Compounds 338, 153, 2002; COD 1531377). The relaxed volume is 6.5% larger. In the measured cell, the relaxed fractional coordinates put every atom within 0.04 Å of its measured place."], "notes_on_the_results": {"notes": ["Relaxed La₅Si₃: space group I4/mcm, 16 atoms in the primitive cell, 29.86 Å³ per atom, 5.41 g/cm³", "Neighbours: La1 has 6 Si (4 at 3.27 and 2 at 3.60 Å) and 8 La at 3.66 Å. La2 has 5 Si (1 at 3.17, 2 at 3.22 and 2 at 3.36 Å) and 11 La at 3.44 to 4.25 Å. Si1 has 10 La (8 at 3.36 and 2 at 3.60 Å). Si2 has 1 Si at 2.68 Å and 8 La (2 at 3.17, 4 at 3.22 and 2 at 3.27 Å).", "Formation energy: −0.521 eV per atom, from double hcp La (space group P6_3/mmc) and Si (space group Fd-3m).", "Magnetism: no moments. No lower state came from starting with parallel or opposed spins.", "Band gap (BLYP): none, so it is a metal. The density of states at the Fermi level, averaged over about 0.1 eV, is 1.28 per eV per atom."]}, "run_times": {"this_calculation": ["BLYP single point, 12 runs (16 atoms): from 17 s (75 k-points, light settings) to 70 s (75 k-points, spin-polarised, light settings) on 4 vCPUs (Intel Xeon), summing to 6.8 min.", "BLYP single point, 5 runs (spin-polarised, light settings): from 8 s to 15 s (both of those: 32 atoms, 36 k-points) on 16 vCPUs, summing to 61 s.", "BLYP relaxation (16 atoms, 5×5×5 k-mesh, 6 steps): 13 s on 16 vCPUs (AMD EPYC).", "BLYP single point with band energies (16 atoms, 5×5×5 k-mesh, bands at 61 k-points): 12 s on 16 vCPUs (AMD EPYC).", "Together these used 50 vCPU-minutes."]}}